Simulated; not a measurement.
{"formula": "Pt3Cu5", "space_group": "C2/m", "property": "optical response and colour of a metal", "method": {"name": "r²SCAN", "program": "dft", "known_error": "In our tests on 21 metals, its reflectance near 633 nm missed the measured one by 4 percentage points in the median, but by 19 to 28 in copper, TiN and AuAl₂, and in an earlier test by 38 in VN."}, "notes": ["The spectrum is that of independent particles, without local fields or spin–orbit coupling. The free electrons' damping isn't calculated, but taken as 0.1 eV. The transitions between bands are smeared by 0.1 eV, and their lifetimes, which would smooth peaks and dips, are left out.", "A reflectance is a flat surface's at normal incidence, and the colour is that of its mirror reflection in daylight. They and ε are means over polarisations. The film is free-standing and has that mean ε, and the sunlight is AM1.5G. The sphere is far smaller than the wavelength, and a value for a range is a mean over photon energy.", "r²SCAN puts the filled d bands of Cu too high, so any transitions from them begin too low, in a true metal by some tenths of an eV.", "The lowest plasmon is taken as the first energy at which ε₁ rises through zero with an ε₂ under 2, or under 5 if that zero is sharp."], "structure": {"cell": {"a": 8.952, "b": 5.417, "c": 4.472, "beta": 105.88}, "sites": [["Pt", "2a", 0, 0, 0], ["Pt", "4i", 0.2539, 0, 0.5072], ["Cu", "2b", 0, 0.5, 0], ["Cu", "4e", 0.25, 0.25, 0], ["Cu", "4h", 0, 0.2536, 0.5]], "relaxed_in": "r²SCAN", "starting_structure": "a calculated one from the Alexandria database"}, "values": {"unscreened_plasma_energy_of_free_electrons_eV": 5.87, "polarisation_of_plasmon_and_onset": "none, as they are those of the mean ε", "lowest_plasmon_eV": null, "interband_onset_eV": null, "reflectance_percent": {"450 nm": 57, "550 nm": 61, "633 nm": 64, "650 nm": 64}, "permittivity_at_633_nm": {"ε1": -9.3, "ε2": 19}, "interband_ε2": {"0.5 eV": 73, "0.75 eV": 38, "1 eV": 29, "1.25 eV": 25, "1.5 eV": 22, "2 eV": 18, "3 eV": 11, "5 eV": 4.9}, "plasmonic_quality_−ε1/ε2_at_633_nm": 0.49, "colour_CIELAB": {"L*": 82, "a*": 1, "b*": 4, "C*": 4}, "sunlight_absorbed_by_an_opaque_piece_percent": 32, "daylight_through_a_10_nm_film_percent": 25, "width_of_hyperbolic_range_eV": 0.0, "absorption_of_a_small_sphere_in_water_um2_per_um3": {"400 to 700 nm": 18, "700 to 1350 nm": 4.6}, "mean_interband_ε2_from_800_to_2500_nm": 33}, "ground_state": {"method": "r²SCAN", "program": "dft", "energy_above_hull_meV_per_atom": 18, "magnetic_order": "none"}, "notes_on_the_results": {"notes": ["The mean ε₁ first rises through zero at 5.33 eV, but with an ε₂ of 4.9 that is too damped to count as a plasmon. With such a loss a zero counts only if its width is under a fifth of its energy, and this one's width is 4.02 eV. The mean ε has no plasmon up to 24 eV.", "The mean ε₂ of the transitions between bands is already over 1 at 0.3 eV, the lowest energy that is looked at, so no onset is given.", "At 633 nm, depending on the polarisation, the reflectance runs from 61 to 68%, a contrast of 7 points.", "The absorption of a small sphere of it in water has no strong, clear peak between 0.5 and 5 eV, but rises to 84 μm² per μm³ by 5 eV. The sphere's plasmon needs ε₁ near −3.5 and a small ε₂.", "From 7.03 eV to 8 eV, the highest that is looked at, ε₁ is negative for one polarisation and positive for another, and that is the widest of several such stretches. But to count as hyperbolic it has to be larger in size than ε₂ in both, and no such range is 0.05 eV wide. Within that stretch it comes nearest at 7.72 eV, where ε is −0.20 + 3.8i along b and 0.54 + 3.7i at 31° from c."]}, "run_times": {"this_property": ["r²SCAN single point with independent-particle optics (8 atoms, 576 k-points, 288-point k-mesh for the optics, 126 bands, k·p interpolation between the k-points): 4.6 min on 4 vCPUs (Intel Xeon)."]}}